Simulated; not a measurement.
{"formula": "Cu2AsPO7", "space_group": "Cm", "property": "magnetic ordering temperature, exchange couplings and magnons", "method": {"name": "r²SCAN+U (U = 3 eV on Cu) fit to collinear orders' energies, with a classical Monte Carlo", "program": "The DFT code and UppASD 6.0.2", "known_error": "Our tests had too few crystals with such spins to give its error."}, "notes": ["The couplings are from the energies of collinear orders, with the relaxed crystal held. 22 runs were made, in cells of up to 22 atoms. The k-meshes have 36 to 80 points.", "The magnons are from linear spin-wave theory without anisotropy.", "Without a U, this fit gave KCuF₃ five times its measured temperature, so with spins on Cu its temperatures may be far too high.", "The Curie–Weiss temperature is much rougher than an ordering temperature, and can have the wrong sign where couplings compete.", "A coupling's neighbours are the number of such pairs that an atom of its first site has, on average.", "With the same couplings, quantum spins S would have mean-field and Curie–Weiss temperatures (S + 1)/S times as large as these classical ones.", "With a U the couplings and magnons may still be too strong. Classical spins order too low, which can hide that in the temperature.", "The remaining notes are on the crystal's structure and ground state.", "In our tests on ten oxides and oxychlorides of divalent Cu, the gap in r²SCAN with a U missed measured ones by 0.4 eV on average, and was from 1.0 too narrow to 0.4 too wide.", "r²SCAN+U can choose the wrong magnetic order, or give one to a crystal that really has none."], "caution": "Some of these results are doubtful; see the notes after them.", "values": {"neel_temperature_K": 33, "mean_field_temperature_K": 54, "curie_weiss_temperature_K": -48, "model_keeps_the_order": true, "magnon_bandwidth_meV": 30, "fastest_magnon_speed_km_per_s": 16, "slowest_magnon_speed_km_per_s": 1.3, "mean_spins_with_what_they_induce_μB": {"Cu": 1.0}, "chief_couplings": [{"pair": "Cu–Cu", "distance_Å": 3.08, "neighbours": 1, "spins": "opposed", "J_meV": -3.97}, {"pair": "Cu–Cu", "distance_Å": 3.63, "neighbours": 2, "spins": "parallel", "J_meV": 0.28}, {"pair": "Cu–Cu", "distance_Å": 4.94, "neighbours": 2, "spins": "parallel", "J_meV": 0.13}, {"pair": "Cu–Cu", "distance_Å": 5.1, "neighbours": 1, "spins": "opposed", "J_meV": -2.73}, {"pair": "Cu–Cu", "distance_Å": 5.66, "neighbours": 2, "spins": "opposed", "J_meV": 0.04}, {"pair": "Cu–Cu", "distance_Å": 6.33, "neighbours": 2, "spins": "opposed", "J_meV": -2.8}, {"pair": "Cu–Cu", "distance_Å": 6.33, "neighbours": 2, "spins": "opposed", "J_meV": -0.47}, {"pair": "Cu–Cu", "distance_Å": 6.96, "neighbours": 2, "spins": "parallel", "J_meV": -0.04}]}, "structure": {"cell": {"a": 6.963, "b": 8.175, "c": 4.748, "beta": 110.02}, "sites": [["Cu", "4b", 0, 0.1882, 0], ["As", "2a", 0.2807, 0, 0.6212], ["P", "2a", 0.6903, 0, 0.4389], ["O", "2a", 0.1112, 0, 0.2711], ["O", "2a", 0.5217, 0, 0.5933], ["O", "2a", 0.8893, 0, 0.7197], ["O", "4b", 0.1798, 0.3457, 0.2605], ["O", "4b", 0.2703, 0.1689, 0.8126]], "relaxed_in": "r²SCAN+U (U = 3 eV on Cu)", "starting_structure": "a calculated one from the Open Quantum Materials Database"}, "ground_state": {"method": "r²SCAN+U", "program": "dft", "energy_above_hull_meV_per_atom": 10, "magnetic_order": "antiferromagnetic"}, "notes_on_the_results": {"notes": ["They are fitted to E = −Σ J e·e over pairs of unit vectors, so a positive J favours parallel spins. There are 13 couplings, out to 7.0 Å, which take in those of longer bonds. Of the couplings, 5 are too small to tell from none, and taken as none. The fit has no separate term for one bond within that reach. The fit misses the energies by 0.02 meV per spin, where those energies span 14 meV per spin.", "All of one atom's couplings add up to: Cu +13.9 meV. In such a sum each counts as positive where it favours this order. In the model, parallel spins lie 13 meV per spin above this order, with the structure held.", "In the model this order is stable against every small turn, so no spiral, canting or other order lies lower.", "In one direction its order has next to no stiffness, since its layers or chains are hardly coupled or since couplings cancel, and a lone layer or chain of such spins never quite orders. So the Monte Carlo's figure is only an estimate: the temperature at which the order spreads across the finite sample that was simulated, or across one of its layers. Whether and where the real crystal orders would depend on its anisotropy and on quantum fluctuations, which are left out.", "The remaining notes are on the crystal's structure and ground state.", "The crystal's relaxation moved far from the starting structure."]}, "run_times": {"this_property": ["r²SCAN+U single point, 11 runs (spin-polarised): from 25 s (11 atoms, 80 k-points) to 52 s (22 atoms, 40 k-points) on 4 vCPUs (AMD EPYC), summing to 6.6 min.", "r²SCAN+U single point, 11 runs (22 atoms, spin-polarised): from 13 s to 23 s (both of those: 40 k-points) on 16 vCPUs (AMD EPYC), summing to 3.2 min.", "UppASD, classical Heisenberg Monte Carlo temperature scan with the model's ground state and spin waves (4 spins and 28 couplings per cell, supercells of some thousands of spins): 19 s on 16 vCPUs (Intel Xeon).", "Together these used 83 vCPU-minutes."]}}